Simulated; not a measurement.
{"formula": "InTe", "space_group": "C2/m", "property": "orbital make-up of the electronic states", "method": {"name": "r²SCAN+rVV10, with Löwdin's projections of the states", "program": "our DFT code", "known_error": "In our tests on 61 crystals, our DFT code and VASP agreed within 0.05 eV on a centre and 1 point on a share nine times in ten, but another choice of orbitals often changes a share by 10 to 60% of itself, and typically moves a centre by 0.1 eV, or by 0.3 for an early metal's d and 0.7 for a metal's p."}, "notes": ["Our DFT code projects the states on free atoms' orbitals, made orthogonal by Löwdin's method, and our own script averages over energy, so counts and shares are approximate.", "A shell's centre is the mean energy of the middle 80% of its filled states, over all its element's atoms, and its marks are the means around their 10% and 90% points. Its count includes its share of the bonds, so a formally empty shell has one too.", "Energies are from the valence-band top, and states are counted down to −17 eV. A shell may have gaps between its marks, so its centre is a mean and needn't be a level. Weight in a distant band can pull a mark far out, and the centre too.", "The shares of the highest filled and the lowest empty state are means over any states that are degenerate with them. Those within 0.3 eV can differ, since a flatter band nearby can outweigh that state.", "The rest of the states lies in shells that aren't named, such as most elements' outer s, or in no orbital, as between the atoms.", "These states are calculated without spin–orbit coupling, which would split In 5p and Te 5p.", "The remaining notes are on the crystal's structure and ground state.", "Without spin–orbit coupling, a narrow gap in r²SCAN+rVV10 of a compound of Sb, Te, Hg or Tl can be too wide as well as too narrow."], "caution": "The crystal's structure or ground state is in some doubt; see the notes after the results.", "structure": {"cell": {"a": 18.345, "b": 4.315, "c": 10.98, "beta": 101.54}, "sites": [["In", "4i", 0.0669, 0, 0.0871], ["In", "4i", 0.2505, 0, 0.7025], ["In", "4i", 0.3643, 0, 0.5705], ["Te", "4i", 0.0386, 0, 0.3359], ["Te", "4i", 0.3368, 0, 0.949], ["Te", "4i", 0.3519, 0, 0.3095]], "relaxed_in": "r²SCAN+rVV10", "starting_structure": "a calculated one from the Alexandria database"}, "values": {"filled_shells": {"In 5s": {"electrons_per_atom": 1.2, "centre_eV": -5.5, "lower_mark_eV": -9.4, "upper_mark_eV": -2.4}, "In 5p": {"electrons_per_atom": 1.8, "centre_eV": null, "lower_mark_eV": null, "upper_mark_eV": -0.9}, "Te 5s": {"electrons_per_atom": 1.7, "centre_eV": -10.95, "lower_mark_eV": -11.8, "upper_mark_eV": -7.0}, "Te 5p": {"electrons_per_atom": 4.3, "centre_eV": -2.45, "lower_mark_eV": -5.2, "upper_mark_eV": -1.0}}, "shares_within_0.3_eV_of_the_valence_band_top_percent": {"Te 5p": 66, "In 5p": 24, "In 5s": 6, "Te 5s": 2, "the rest": 2}, "shares_within_0.3_eV_of_the_conduction_band_bottom_percent": {"In 5s": 34, "Te 5p": 29, "In 5p": 20, "Te 5s": 13, "the rest": 4}, "shares_of_the_highest_filled_state_percent": {"Te 5p": 65, "In 5p": 28, "In 5s": 3, "Te 5s": 2, "the rest": 2}, "shares_of_the_lowest_empty_state_percent": {"In 5s": 34, "Te 5p": 22, "In 5p": 21, "Te 5s": 18, "the rest": 3}}, "ground_state": {"method": "r²SCAN+rVV10", "program": "our DFT code", "energy_above_hull_meV_per_atom": 6, "magnetic_order": "none"}, "notes_on_the_results": {"notes": ["Part of In 5p lies far down, among the s bands, which pull its lower mark down to −11.1 eV, and can pull its centre too, which comes out at −3.65 eV, so neither is given as a value.", "The remaining notes are on the crystal's structure and ground state.", "The crystal lies 6 meV per atom above another structure of this formula, one built by analogy with a form of InSe, in space group R3m."]}, "run_times": {"this_property": ["Our DFT code, r²SCAN+rVV10 single point with density of states (12 atoms, 108 k-points, 1,014-point k-mesh for the density of states): 76 s on 16 vCPUs (AMD EPYC)."]}}